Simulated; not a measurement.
{"series": "Capture at the (+2/+1) level of W_Hf in Hf₀.₅Zr₀.₅O₂ in hafnia's polar orthorhombic form, with Hf and Zr in alternate (001) planes, alone and with a neighbouring defect", "what_changes": "the neighbour", "about": "These values are gathered from the members' own records, and the series may have further members that aren't given here. A pair of members is compared in the methods that have both. The methods disagree on it if two put it in opposite orders, each by more than any stated margin, and it's otherwise too close to tell if one is within that margin. Signs are counted likewise. A percentage is null where the mean size is within the margin. Agreement between methods doesn't show that they're right.", "quantities": [{"quantity": "the level above the valence band, in eV", "methods_and_checks": ["DFT, in supercells of 120 to 224 sites, with the screened hybrid HSE06, r²SCAN with 1/ε∞ of exact exchange (DD-r²SCAN), the middle-range hybrid HISS and plain r²SCAN. Each has its own band edges and its own curves, along the line between the two charges' minima. A small v is a vacancy. HSE06's levels passed their lab check, missing 55 measured ones, mostly in Si, Ge and GaN, by 0.13 eV on average (10% of the gap), while HISS's and r²SCAN's failed it. HSE06's differences within a host missed by 0.14 eV, nearly their own mean size, its only three in oxides were about 0.4 eV too shallow, and no gate oxide or silicon nitride was checked."], "members": [{"member": "W_Hf", "HSE06": 3.06, "DD-r²SCAN": 3.34, "HISS": 3.41}, {"member": "W_Hf–v_O", "note": "It lies on site 3 of O's 4 kinds (2 Hf and 2 Zr at a mean 2.19 Å in the crystal). Its own record has further notes.", "HSE06": 3.39, "DD-r²SCAN": 3.7, "HISS": 3.92, "r²SCAN": 2.69}, {"member": "N_O–W_Hf", "HSE06": 0.97, "DD-r²SCAN": 1.36, "HISS": 1.52, "r²SCAN": 0.32}, {"member": "Mg_Hf–W_Hf", "note": "+1 is never the stable charge. Its own record has further notes. Its +2 is a form that was reached from a neighbouring charge, 0.35 eV (6% of the gap) under the search's, and other members may have such a form uncounted.", "HSE06": 1.12, "HISS": 1.54}, {"member": "Al_Hf–W_Hf", "note": "Its own record has further notes. The search for starts, in HSE06 or r²SCAN, met a state well under its own lowest Al_Hf–W_Hf(+2), at this charge or another, in which the host had rearranged further or another defect had formed. That state wasn't taken as a start.", "DD-r²SCAN": 1.19, "HISS": 1.31, "r²SCAN": 0.14}, {"member": "Al_Zr–W_Hf", "DD-r²SCAN": 1.17, "HISS": 1.31}, {"member": "Si_Hf–W_Hf", "HSE06": 3.28, "DD-r²SCAN": 3.55, "HISS": 3.64, "r²SCAN": 2.67}, {"member": "Sc_Hf–W_Hf", "note": "Its own record has further notes. It's outside the gap in r²SCAN.", "HISS": 1.01, "r²SCAN": -0.19}, {"member": "Ga_Hf–W_Hf", "note": "Its own record has further notes. It's outside the gap in r²SCAN. The search for starts, in HSE06 or r²SCAN, met a state well under its own lowest Ga_Hf–W_Hf(+2), at this charge or another, in which the host had rearranged further or another defect had formed. That state wasn't taken as a start.", "HSE06": 0.57, "DD-r²SCAN": 0.99, "HISS": 1.1, "r²SCAN": -0.01}, {"member": "Sr_Hf–W_Hf", "note": "+1 is never the stable charge. Its own record has further notes.", "HSE06": 1.17, "DD-r²SCAN": 1.34, "HISS": 1.73, "r²SCAN": 0.14}, {"member": "La_Hf–W_Hf", "note": "Its own record has further notes. It's outside the gap in r²SCAN.", "HSE06": 0.49, "DD-r²SCAN": 0.85, "HISS": 0.9}, {"member": "La_Zr–W_Hf", "note": "Its own record has further notes. It's outside the gap in r²SCAN. The search for starts, in HSE06 or r²SCAN, met a state well under its own lowest La_Zr–W_Hf(+2), at this charge or another, in which the host had rearranged further or another defect had formed. That state wasn't taken as a start.", "DD-r²SCAN": 0.83, "HISS": 0.9, "r²SCAN": -0.14}]}, {"quantity": "the mean of the two charges' relaxation energies, in eV", "methods_and_checks": ["DFT, in supercells of 120 to 224 sites, with the screened hybrid HSE06, r²SCAN with 1/ε∞ of exact exchange (DD-r²SCAN), the middle-range hybrid HISS and plain r²SCAN. Each has its own band edges and its own curves, along the line between the two charges' minima. A small v is a vacancy. These missed their lab check: 20 in HSE06, mostly in GaN, were too large by 0.17 eV on average (53% of their mean), as an offset and not a factor, though changes within a host were good to 28%."], "members": [{"member": "W_Hf", "HSE06": 0.96, "DD-r²SCAN": 1.0, "HISS": 1.06}, {"member": "W_Hf–v_O", "note": "It lies on site 3 of O's 4 kinds (2 Hf and 2 Zr at a mean 2.19 Å in the crystal). Its own record has further notes.", "HSE06": 0.85, "DD-r²SCAN": 0.88, "HISS": 0.94}, {"member": "N_O–W_Hf", "HSE06": 1.28, "DD-r²SCAN": 1.37, "HISS": 1.51, "r²SCAN": 1.08}, {"member": "Mg_Hf–W_Hf", "note": "+1 is never the stable charge. Its own record has further notes. Its +2 is a form that was reached from a neighbouring charge, 0.35 eV (6% of the gap) under the search's, and other members may have such a form uncounted. HSE06's, DD-r²SCAN's, HISS's and r²SCAN's rest on an extended curve.", "HSE06": 3.01, "DD-r²SCAN": 3.16, "HISS": 3.54}, {"member": "Al_Hf–W_Hf", "note": "Its own record has further notes. HSE06's, DD-r²SCAN's and r²SCAN's rest on an extended curve.", "HSE06": 1.41, "DD-r²SCAN": 1.49, "r²SCAN": 1.14}, {"member": "Al_Zr–W_Hf", "note": "HSE06's, DD-r²SCAN's and r²SCAN's rest on an extended curve.", "HSE06": 1.45, "DD-r²SCAN": 1.52, "HISS": 1.63}, {"member": "Si_Hf–W_Hf", "DD-r²SCAN": 1.02, "HISS": 1.08, "r²SCAN": 0.88}, {"member": "Sc_Hf–W_Hf", "note": "Its own record has further notes. HSE06's, DD-r²SCAN's and r²SCAN's rest on an extended curve.", "HSE06": 1.19, "DD-r²SCAN": 1.29, "HISS": 1.41}, {"member": "Ga_Hf–W_Hf", "note": "Its own record has further notes. HSE06's, DD-r²SCAN's and r²SCAN's rest on an extended curve.", "HSE06": 1.27, "DD-r²SCAN": 1.38, "HISS": 1.51}, {"member": "Sr_Hf–W_Hf", "note": "+1 is never the stable charge. Its own record has further notes. HSE06's, DD-r²SCAN's and HISS's rest on an extended curve."}, {"member": "La_Hf–W_Hf", "note": "Its own record has further notes. HSE06's, DD-r²SCAN's, HISS's and r²SCAN's rest on an extended curve.", "HSE06": 1.42, "DD-r²SCAN": 1.41, "HISS": 1.56}, {"member": "La_Zr–W_Hf", "note": "Its own record has further notes. HSE06's, DD-r²SCAN's and r²SCAN's rest on an extended curve.", "HSE06": 1.24, "DD-r²SCAN": 1.28, "HISS": 1.38}]}, {"quantity": "the classical barrier to capturing an electron, in eV, where the level is in the gap and the curves give one under 2.5", "methods_and_checks": ["DFT, in supercells of 120 to 224 sites, with the screened hybrid HSE06, r²SCAN with 1/ε∞ of exact exchange (DD-r²SCAN), the middle-range hybrid HISS and plain r²SCAN. Each has its own band edges and its own curves, along the line between the two charges' minima. A small v is a vacancy. These missed their lab check: half of 16 in HSE06 were 0.12 to 2.3 eV where the measured activation energy is under 0.09, so a high one doesn't show that the real capture is slow."], "members": [{"member": "W_Hf", "note": "DD-r²SCAN's, HISS's and r²SCAN's rest on an extended curve."}, {"member": "W_Hf–v_O", "note": "It lies on site 3 of O's 4 kinds (2 Hf and 2 Zr at a mean 2.19 Å in the crystal). Its own record has further notes. r²SCAN's rests on an extended curve."}, {"member": "N_O–W_Hf"}, {"member": "Mg_Hf–W_Hf", "note": "+1 is never the stable charge. Its own record has further notes. Its +2 is a form that was reached from a neighbouring charge, 0.35 eV (6% of the gap) under the search's, and other members may have such a form uncounted. HSE06's is 0.0 to 0.3, by where the extension begins. DD-r²SCAN's and r²SCAN's rest on an extended curve.", "DD-r²SCAN": 0.06, "r²SCAN": 0.08}, {"member": "Al_Hf–W_Hf", "note": "Its own record has further notes.", "HSE06": 1.9, "HISS": 2.44, "r²SCAN": 1.71}, {"member": "Al_Zr–W_Hf"}, {"member": "Si_Hf–W_Hf", "note": "HSE06's, DD-r²SCAN's and HISS's rest on an extended curve.", "HSE06": 0.49, "HISS": 0.76, "r²SCAN": 0.27}, {"member": "Sc_Hf–W_Hf", "note": "Its own record has further notes. HSE06's is over 2.5."}, {"member": "Ga_Hf–W_Hf", "note": "Its own record has further notes. HSE06's is over 2.5."}, {"member": "Sr_Hf–W_Hf", "note": "+1 is never the stable charge. Its own record has further notes. HSE06's, DD-r²SCAN's and HISS's rest on an extended curve.", "HSE06": 0.02, "DD-r²SCAN": 0.09, "HISS": 0.0}, {"member": "La_Hf–W_Hf", "note": "Its own record has further notes. HSE06's, DD-r²SCAN's and HISS's rest on an extended curve."}, {"member": "La_Zr–W_Hf", "note": "Its own record has further notes. HSE06's rests on an extended curve."}]}, {"quantity": "the classical barrier to capturing a hole, in eV, where the level is in the gap and the curves give one under 2.5", "methods_and_checks": ["DFT, in supercells of 120 to 224 sites, with the screened hybrid HSE06, r²SCAN with 1/ε∞ of exact exchange (DD-r²SCAN), the middle-range hybrid HISS and plain r²SCAN. Each has its own band edges and its own curves, along the line between the two charges' minima. A small v is a vacancy. These missed their lab check: half of 16 in HSE06 were 0.12 to 2.3 eV where the measured activation energy is under 0.09, so a high one doesn't show that the real capture is slow."], "members": [{"member": "W_Hf"}, {"member": "W_Hf–v_O", "note": "It lies on site 3 of O's 4 kinds (2 Hf and 2 Zr at a mean 2.19 Å in the crystal). Its own record has further notes."}, {"member": "N_O–W_Hf", "note": "DD-r²SCAN's and HISS's rest on an extended curve.", "HSE06": 0.01, "DD-r²SCAN": 0.0, "HISS": 0.0}, {"member": "Mg_Hf–W_Hf", "note": "+1 is never the stable charge. Its own record has further notes. Its +2 is a form that was reached from a neighbouring charge, 0.35 eV (6% of the gap) under the search's, and other members may have such a form uncounted."}, {"member": "Al_Hf–W_Hf", "note": "Its own record has further notes. HSE06's, DD-r²SCAN's and r²SCAN's rest on an extended curve.", "HSE06": 0.06, "DD-r²SCAN": 0.01, "HISS": 0.01}, {"member": "Al_Zr–W_Hf", "note": "HSE06's, DD-r²SCAN's and r²SCAN's rest on an extended curve.", "HSE06": 0.07, "DD-r²SCAN": 0.02, "HISS": 0.02}, {"member": "Si_Hf–W_Hf", "HSE06": 1.63, "HISS": 1.83, "r²SCAN": 1.06}, {"member": "Sc_Hf–W_Hf", "note": "Its own record has further notes. DD-r²SCAN's rests on an extended curve.", "DD-r²SCAN": 0.03, "HISS": 0.03}, {"member": "Ga_Hf–W_Hf", "note": "Its own record has further notes. HSE06's, DD-r²SCAN's and HISS's rest on an extended curve.", "HSE06": 0.09, "DD-r²SCAN": 0.02, "HISS": 0.03}, {"member": "Sr_Hf–W_Hf", "note": "+1 is never the stable charge. Its own record has further notes. HSE06's, DD-r²SCAN's and HISS's rest on an extended curve."}, {"member": "La_Hf–W_Hf", "note": "Its own record has further notes. HSE06's, DD-r²SCAN's and HISS's rest on an extended curve.", "DD-r²SCAN": 0.03, "HISS": 0.05}, {"member": "La_Zr–W_Hf", "note": "Its own record has further notes. DD-r²SCAN's rests on an extended curve.", "DD-r²SCAN": 0.03, "HISS": 0.04}]}]}